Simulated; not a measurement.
{"formula": "Ti3AlC2", "space_group": "P6_3/mmc", "property": "relaxed structure and ground state", "method": {"name": "r²SCAN+D3", "program": "dft", "in_general": "The crystal is relaxed with density functional theory in a plane-wave PAW code, using r²SCAN+D3, with spin. That is r²SCAN, a meta-GGA functional, with the D3(BJ) correction for dispersion forces. DFT starts from a learned potential's guess (PET-MAD or PET-OMat) where that lies near the starting structure, and from the starting structure too where the guess goes far. A few collinear magnetic orders are tried wherever a moment survives, and the relaxation keeps the starting symmetry unless such an order lowers it. All this is at 0 K, for perfectly ordered crystals, without zero-point energy, spin–orbit coupling or a Hubbard U. D3 adds an attraction between pairs of atoms, whose strength goes by their elements and their numbers of neighbours. It is used with Becke–Johnson damping and without its three-body term. D4 has one, but its pair terms differ too, since they depend on charges and have other fitted numbers. In the binding between layers, chains or molecules, that difference outweighed the triples in about half of 38 crystals that we compared. For some elements the pairs' strength can change abruptly with the number of neighbours, which put steps of up to 75 meV per atom in the energies of their measured crystals as we scaled the cells. Such steps turned up with Cr, Mn, Fe, Co, Ni, Ge, Mo, Tc, Ru, Pd, In, Sn, W, Re, Tl and Pb, though seldom with some of them."}, "structure": {"cell": {"a": 3.054, "c": 18.522}, "sites": [["Ti", "2a", 0, 0, 0], ["Ti", "4f", "1/3", "2/3", 0.1276], ["Al", "2b", 0, 0, 0.25], ["C", "4f", "1/3", "2/3", 0.5696]], "relaxed_in": "r²SCAN+D3", "starting_structure": "a calculated one from the Materials Project", "before_relaxation": {"space_group": "P6_3/mmc", "cell": {"a": 3.072, "c": 18.624}, "sites": [["Ti", "2a", 0, 0, 0], ["Ti", "4f", "1/3", "2/3", 0.1274], ["Al", "2b", 0, 0, 0.25], ["C", "4f", "1/3", "2/3", 0.5695]]}}, "values": {"volume_Å3_per_atom": 12.47, "density_g_per_cm3": 4.32, "formation_energy_eV_per_atom": -0.892, "band_gap_eV": 0.0, "magnetic_order": "none"}, "notes_on_the_results": {"notes": ["Relaxed Ti₃AlC₂: space group P6_3/mmc, 12 atoms in the primitive cell, 12.47 Å³ per atom, 4.32 g/cm³", "Neighbours: Ti1 has 6 C at 2.18 Å and 12 Ti (6 at 2.95 and 6 at 3.05 Å) [TiC₆ octahedron]. Ti2 has 3 C at 2.07 Å, 3 Al at 2.87 Å and 9 Ti (3 at 2.95 and 6 at 3.05 Å). Al has 6 Ti at 2.87 Å and 6 Al at 3.05 Å [anticuboctahedron]. C has 6 Ti (3 at 2.07 and 3 at 2.18 Å) [CTi₆ octahedron, angles 88 to 95°].", "Formation energy: −0.892 eV per atom, from ω-Ti (space group P6/mmm; r²SCAN+D3 puts this form 22 meV per atom lower than hcp Ti), fcc Al (space group Fm-3m) and graphite (space group P6_3/mmc).", "Magnetism: no moments. No lower state came from starting with parallel spins.", "Band gap (r²SCAN+D3): none, so it is a metal. Its electrons could fill whole bands, but these overlap the next by at least 1.93 eV. The density of states at the Fermi level, averaged over about 0.1 eV, is 0.28 per eV per atom."]}, "run_times": {"this_calculation": ["r²SCAN+D3 single point, 5 runs (12 atoms): from 11 s (288 k-points, light settings) to 23 s (288 k-points, spin-polarised, light settings) on 4 vCPUs (Intel Xeon), summing to 85 s.", "r²SCAN+D3 relaxation (12 atoms, 288 k-points, 7 steps): 5 s on 16 vCPUs (AMD EPYC).", "r²SCAN+D3 single point with band energies (12 atoms, 507 k-points, bands at 153 k-points): 8 s on 16 vCPUs (Intel Xeon).", "s-dftd3, D3 dispersion energies at several volumes (12 atoms): 1 s on 4 vCPUs (Intel Xeon).", "Together these used 9.2 vCPU-minutes."]}}